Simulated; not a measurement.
{"formula": "SrCaZn", "space_group": "I4mm", "property": "Bader charges", "method": {"name": "r²SCAN, with Bader's analysis of the density", "program": "our DFT code", "known_error": "In our tests on over 100 crystals, our DFT code's and VASP's mean charges of an element differed by 0.01 e in the median, and by about 0.3 e at most, in perchlorates, where our DFT code's match a calculation with all the electrons."}, "notes": ["A Bader charge is not an oxidation state: in a salt it's usually smaller, and in an alloy it also counts how the atoms share the space.", "Our own script averages the atoms' charges, and gives any maximum of the density on a bond between two like atoms of a non-metal or metalloid to those atoms.", "Electrons between the atoms, as in an electride, count as an atom's unless the density has a maximum there."], "structure": {"cell": {"a": 3.833, "c": 13.734}, "sites": [["Sr", "2a", 0, 0, 0], ["Ca", "2a", 0, 0, 0.2644], ["Zn", "2a", 0, 0, 0.6441]], "relaxed_in": "r²SCAN", "starting_structure": "a calculated one from the Open Quantum Materials Database"}, "values": {"mean_charges_e": {"Sr": 1.06, "Ca": 0.97, "Zn": -2.03}, "mean_basin_volumes_Å3": {"Sr": 27.1, "Ca": 24.5, "Zn": 49.4}}, "ground_state": {"method": "r²SCAN", "program": "our DFT code", "energy_above_hull_meV_per_atom": 28, "magnetic_order": "none"}, "run_times": {"this_property": ["Our DFT code, r²SCAN single point with Bader charges (3 atoms, 2,304 k-points): 21 s on 4 vCPUs (AMD EPYC)."]}}